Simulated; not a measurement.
{"formula": "Sc3Pt2Ga4", "space_group": "C2/m", "property": "optical response and colour of a metal", "method": {"name": "r²SCAN", "program": "dft", "known_error": "In our tests on 21 metals, its reflectance near 633 nm missed the measured one by 4 percentage points in the median, but by 19 to 28 in copper, TiN and AuAl₂, and in an earlier test by 38 in VN."}, "notes": ["The spectrum is that of independent particles, without local fields or spin–orbit coupling. The free electrons' damping isn't calculated, but taken as 0.1 eV. The transitions between bands are smeared by 0.1 eV, and their lifetimes, which would smooth peaks and dips, are left out.", "A reflectance is a flat surface's at normal incidence, and the colour is that of its mirror reflection in daylight. They and ε are means over polarisations. The film is free-standing and has that mean ε, and the sunlight is AM1.5G. The sphere is far smaller than the wavelength, and a value for a range is a mean over photon energy.", "The lowest plasmon is taken as the first energy at which ε₁ rises through zero with an ε₂ under 2, or under 5 if that zero is sharp. The strongest peak of energy loss can lie far higher. Over 8 eV ε₁ often grazes zero, so the plasmon can be many eV wide, and another zero could have counted. Its energy hasn't been tested against measurement."], "values": {"unscreened_plasma_energy_of_free_electrons_eV": 3.31, "least_unscreened_plasma_energy_over_polarisations_eV": 2.98, "polarisation_of_plasmon_and_onset": "in the direction in which the crystal conducts best", "lowest_plasmon_eV": 14.42, "interband_onset_eV": null, "reflectance_percent": {"450 nm": 47, "550 nm": 51, "633 nm": 53, "650 nm": 54}, "permittivity_at_633_nm": {"ε1": 1.2, "ε2": 20}, "interband_ε2": {"0.5 eV": 32, "0.75 eV": 20, "1 eV": 23, "1.25 eV": 29, "1.5 eV": 32, "2 eV": 19, "3 eV": 13, "5 eV": 11}, "colour_CIELAB": {"L*": 77, "a*": 0, "b*": 4, "C*": 4}, "sunlight_absorbed_by_an_opaque_piece_percent": 47, "daylight_through_a_10_nm_film_percent": 26, "width_of_hyperbolic_range_eV": 0.0, "absorption_of_a_small_sphere_in_water_um2_per_um3": {"400 to 700 nm": 15, "700 to 1350 nm": 4.5}, "mean_interband_ε2_from_800_to_2500_nm": 26}, "structure": {"cell": {"a": 9.726, "b": 4.364, "c": 8.248, "beta": 117.67}, "sites": [["Sc", "2a", 0, 0, 0], ["Sc", "4i", 0.3375, 0, 0.3286], ["Pt", "4i", 0.3897, 0, 0.7249], ["Ga", "4i", 0.0914, 0, 0.4235], ["Ga", "4i", 0.3124, 0, 0.9792]], "relaxed_in": "r²SCAN", "starting_structure": "a calculated one from the Open Quantum Materials Database"}, "ground_state": {"method": "r²SCAN", "program": "dft", "energy_above_hull_meV_per_atom": 17, "magnetic_order": "none"}, "notes_on_the_results": {"notes": ["The free electrons' plasma energy is 3.31 eV (3.5 along b, 3.4 perpendicular to the bc plane and 3.0 along c). The plasmon is given for light polarised in the direction in which the crystal conducts best. That polarisation's ε₁ first rises through zero at 0.80 eV, but with an ε₂ of 26 that is too damped to count as a plasmon. The lowest zero that is sharp, or has little loss, is the plasmon at 14.42 eV.", "Up to 8 eV, the mean ε₂ of the transitions between bands has a local peak of 33 at 1.4 eV. For light polarised in the direction in which the crystal conducts best, the ε₂ of the transitions between bands is already over 1 at 0.3 eV, the lowest energy that is looked at, so no onset is given. A clear window, in which it stays under 1 just above the plasmon, is looked for only where the plasmon lies under 5 eV.", "At 633 nm, by axis, ε is −8.7 + 23i at 52° from a, 5.4 + 19i along b and 6.7 + 18i at 25° from c. Depending on the polarisation, the reflectance runs from 47 to 64%, a contrast of 17 points.", "The absorption of a small sphere of it in water has no strong, clear peak between 0.5 and 5 eV, but rises to 47 μm² per μm³ by 5 eV. The sphere's plasmon needs ε₁ near −3.5 and a small ε₂.", "From 1.47 eV to 3.58 eV, ε₁ is negative for one polarisation and positive for another, and that is the widest of several such stretches. But to count as hyperbolic it has to be larger in size than ε₂ in both, and no such range is 0.05 eV wide. Within that stretch it comes nearest at 1.67 eV, where ε is −13 + 34i at 42° from a and 8.2 + 21i at 15° from c."]}, "run_times": {"this_property": ["r²SCAN single point with independent-particle optics (9 atoms, 400 k-points, 200-point k-mesh for the optics, 133 bands, k·p interpolation between the k-points): 2.1 min on 4 vCPUs (AMD EPYC)."]}}